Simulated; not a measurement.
{"material": "CaAg on GaAs(001)", "family": "metallic compounds on III–V and II–VI semiconductors", "design": {"semiconductor": "GaAs", "face": "(001)", "contact": "CaAg"}, "name": "CaAg on GaAs(001)", "semiconductor": "GaAs", "semiconductor_face": "(001)", "contact": "CaAg", "contact_structure": "relaxed from COD 1509163", "contact_space_group": "Cmcm", "spin": "none, so any magnetic order is left out", "terminating_element": null, "segregated_element": null, "method": "Periodic cells of alternating semiconductor and contact, each with two interfaces and its own orientation of the contact, which takes the strain. The learned potential PET-MAD chose each cell's endings and arrangement. Our DFT code then relaxed all but the semiconductor's middle in r²SCAN (PAW, 480 eV). A barrier joins r²SCAN's Fermi level to the bulk's HSE06 band edges through the electrostatic potential in that middle, with spin–orbit coupling in the valence edge. It and the interface energy are means of the cell's two interfaces. The interface energy is against the bulk semiconductor and the strained contact, whose strain energy is the learned potential's, at the chemical potentials given, which are in the middle of any range that is left free, and against the pure element for any added atoms. That with no reservoir has each cell at the potentials that favour it least, of those that the two crystals allow. A relaxation has settled once its forces are under 0.12 eV/Å and the next step promises under 0.03 eV, or once they are under 0.35 eV/Å and two steps have gained under 0.03 eV.", "check_against_measurements": {"summary": "This method failed its comparison with measurements on such contacts. Against 47 published barriers of cleanly laid contacts on III–V crystals, nearly all pure metals and two on an antimony-covered face, it was 0.30 eV off (root mean square), and 0.19 eV too low on average. The difference between two contacts on one crystal was 0.22 eV off, which is worse than the 0.17 eV of predicting none, though the difference between two semiconductors under one metal did beat that. These compounds, the ordered alloys and interface energies are unchecked. So these values are this method's, and aren't known to be a real contact's.", "properties": {}}, "notes": ["arsenic's chemical potential is against its layers as r²SCAN relaxed them, which lie much further apart than in grey arsenic", "every interface is clean and at 0 K; the search lets the outer 3 to 4 Å of each crystal mix, which for a reactive metal can take up most or all of the contact, as that may be only 11 Å thick", "the search is short and can miss the lowest arrangement, and the barriers have no image lowering or band bending", "the k-mesh is shifted to leave out the zone's centre, so states at a band's very edge aren't sampled; a negative barrier means that the Fermi level lies in the band, and its size is rough", "VASP supplied the band edges' small steps from the k-mesh to the true extrema, and the spin–orbit shift"], "caution": "Some of these results are doubtful; see the notes after them.", "electron_barrier_eV": 0.3, "hole_barrier_eV": 0.93, "hse06_band_gap_eV": 1.23, "interface_energy_J_per_m2": -1.36, "interface_energy_with_no_reservoir_J_per_m2": -0.83, "values_are": "means over the cells", "cells_without_a_result": 0, "barrier_standard_error_eV": 0.22, "barrier_standard_error_is": "from these cells' scatter", "chemical_potentials_against_the_elements_eV": {"Ga": -0.45, "As": -0.45, "Ca": -0.31, "Ag": -0.31}, "cells": [{"contact_face": "(010)", "contact_strains_percent": [4.9, -5.7], "area_angstrom2": 112.5, "formula": "Ag24As64Ca38Ga56", "electron_barrier_eV": 0.07, "hole_barrier_eV": 1.15, "interface_energy_J_per_m2": -1.51, "rough_electron_barriers_at_the_semiconductors_upper_and_lower_faces_from_the_field_in_its_middle_eV": [-0.09, 0.24], "k_mesh": [4, 2, 1], "largest_force_eV_per_angstrom": 0.066, "relaxation_settled": true, "thickest_mixed_layer_angstrom": 5.7, "contact_atoms": 62, "contact_atoms_over_3.6_angstrom_from_the_semiconductors": 14, "structure_from_the_learned_potential": {"lattice_angstrom": [[4.01, 8.019, 0.0], [-12.029, 4.01, 0.0], [0.61, -4.183, 38.698]], "species": ["As", "Ag", "Ag", "Ag", "As", "Ag", "Ag", "As", "Ca", "Ca", "Ag", "Ca", "Ca", "Ca", "Ca", "Ca", "Ca", "Ca", "As", "As", "As", "As", "As", "Ca", "Ca", "Ca", "Ca", "Ga", "Ga", "Ga", "Ga", "Ga", "Ga", "Ga", "As", "As", "As", "As", "As", "As", "As", "Ga", "Ga", "Ga", "Ga", "Ga", "Ga", "Ga", "As", "As", "As", "As", "As", "As", "As", "Ga", "Ga", "Ga", "Ga", "Ga", "Ga", "Ga", "As", "As", "As", "As", "As", "As", "As", "Ga", "Ga", "Ga", "Ga", "Ga", "Ga", "Ga", "As", "As", "As", "As", "As", "As", "As", "Ga", "Ga", "Ga", "Ga", "Ga", "Ga", "Ga", "As", "As", "As", "As", "As", "As", "As", "Ga", "Ga", "Ga", "Ga", "Ga", "Ga", "Ga", "As", "As", "As", "As", "As", "As", "As", "Ga", "Ga", "Ga", "Ga", "Ga", "Ga", "Ga", "As", "As", "As", "As", "As", "As", "As", "Ga", "Ga", "Ga", "Ga", "Ga", "Ga", "Ga", "Ca", "Ca", "Ca", "Ca", "Ca", "Ca", "As", "As", "Ca", "As", "As", "Ag", "As", "As", "Ca", "Ca", "Ca", "Ca", "Ca", "Ca", "Ag", "As", "Ag", "Ag", "Ag", "Ag", "Ag", "Ag", "Ag", "Ag", "Ag", "Ag", "Ca", "Ca", "Ca", "Ca", "Ca", "Ca", "Ca", "Ca", "Ca", "Ca", "Ca", "Ca", "Ag", "Ag", "Ag", "Ag", "Ag", "Ag"], "cartesian_positions_angstrom": [[1.039, 4.16, -16.162], [-7.268, 10.58, -16.228], [-2.411, 1.907, -16.006], [-4.79, 5.876, -16.066], [-8.666, 3.482, -15.901], [-8.331, 8.076, -15.777], [-2.836, 7.744, -15.833], [-0.349, 8.066, -15.458], [-5.735, 2.652, -15.291], [-1.625, 5.047, -15.073], [-7.397, 5.656, -15.121], [-10.951, 5.491, -15.134], [2.05, 6.629, -14.985], [-5.447, 8.784, -14.8], [-5.133, 5.455, -13.128], [-8.445, 3.733, -12.753], [-0.331, 8.037, -12.449], [-8.385, 7.781, -12.55], [-5.828, 2.528, -12.278], [1.858, 6.092, -12.206], [-10.465, 5.722, -12.254], [-2.337, 5.73, -12.152], [-6.087, 9.492, -12.102], [-0.064, 3.882, -11.452], [-7.955, 11.568, -11.029], [-3.99, 7.771, -10.888], [-4.048, 3.929, -10.484], [-6.516, 6.03, -10.252], [-1.978, 1.834, -10.168], [-9.18, 5.97, -10.027], [-6.766, 2.262, -9.901], [1.23, 6.068, -9.823], [-5.313, 10.059, -9.781], [-1.338, 6.024, -9.754], [-10.024, 7.983, -8.682], [-2.008, 8.119, -8.605], [-10.0, 4.068, -8.59], [2.0, 8.026, -8.527], [-6.007, 7.994, -8.58], [-1.934, 3.907, -8.502], [-6.117, 4.152, -8.485], [-8.042, 8.075, -7.168], [-4.026, 7.967, -7.108], [0.093, 3.938, -7.087], [-0.022, 8.055, -7.087], [-8.007, 12.007, -7.088], [-4.019, 4.019, -7.077], [-8.076, 4.025, -7.011], [0.008, 1.973, -5.669], [0.004, 5.999, -5.717], [-8.033, 6.069, -5.693], [-8.014, 10.018, -5.686], [-4.016, 2.013, -5.675], [-4.0, 6.007, -5.666], [-4.013, 9.992, -5.687], [-6.015, 10.024, -4.253], [-10.024, 6.015, -4.253], [-6.015, 2.005, -4.253], [-6.015, 6.015, -4.253], [2.005, 6.015, -4.253], [-2.005, 2.005, -4.253], [-2.005, 6.015, -4.253], [-10.024, 4.01, -2.835], [2.005, 4.01, -2.835], [-6.015, 4.01, -2.835], [-6.015, 8.019, -2.835], [2.005, 8.019, -2.835], [-2.005, 4.01, -2.835], [-2.005, 8.019, -2.835], [-4.01, 8.019, -1.418], [-8.019, 4.01, -1.418], [0.0, 8.019, -1.418], [-4.01, 4.01, -1.418], [-8.019, 8.019, -1.418], [0.0, 0.0, -1.418], [0.0, 4.01, -1.418], [-4.01, 10.024, 0.0], [-8.019, 6.015, 0.0], [-4.01, 2.005, 0.0], [-4.01, 6.015, 0.0], [-8.019, 10.024, 0.0], [0.0, 2.005, 0.0], [0.0, 6.015, 0.0], [-2.005, 6.015, 1.418], [-6.015, 2.005, 1.418], [2.005, 6.015, 1.418], [-2.005, 2.005, 1.418], [-6.015, 6.015, 1.418], [-6.015, 10.024, 1.418], [-10.024, 6.015, 1.418], [-2.005, 8.019, 2.835], [-6.015, 4.01, 2.835], [2.005, 8.019, 2.835], [-2.005, 4.01, 2.835], [-6.015, 8.019, 2.835], [-10.024, 4.01, 2.835], [2.005, 4.01, 2.835], [0.0, 4.01, 4.253], [0.0, 8.019, 4.253], [-8.019, 8.019, 4.253], [0.0, 0.0, 4.253], [-4.01, 4.01, 4.253], [-4.01, 8.019, 4.253], [-8.019, 4.01, 4.253], [-0.019, 6.011, 5.697], [-4.018, 2.007, 5.662], [-8.057, 10.034, 5.665], [0.026, 1.994, 5.687], [-4.017, 6.013, 5.706], [-4.033, 10.03, 5.714], [-7.951, 6.01, 5.697], [-2.014, 1.97, 7.033], [-9.956, 5.996, 7.056], [1.984, 6.042, 7.082], [-2.021, 6.006, 7.094], [-6.002, 2.037, 7.085], [-6.095, 10.049, 7.088], [-5.973, 6.077, 7.179], [-10.011, 8.005, 8.491], [-1.927, 8.045, 8.542], [-10.014, 4.022, 8.563], [-2.061, 3.913, 8.555], [-6.089, 8.108, 8.623], [1.978, 8.066, 8.605], [-5.967, 4.003, 8.667], [-3.96, 8.736, 9.722], [0.024, 3.305, 9.763], [-8.103, 7.118, 9.929], [-8.045, 3.348, 9.89], [0.051, 0.685, 9.868], [-4.011, 3.105, 9.982], [-0.024, 8.505, 10.152], [2.226, 5.936, 10.724], [-2.173, 5.824, 10.811], [-5.97, 5.731, 11.274], [-6.036, 9.77, 11.612], [-1.922, 1.929, 11.876], [-2.127, 9.964, 11.927], [-3.933, 7.712, 11.962], [0.088, 4.437, 12.012], [-10.09, 6.119, 11.996], [3.909, 7.822, 12.25], [-8.13, 3.93, 12.427], [-0.195, 7.398, 12.584], [-3.961, 3.885, 12.562], [-8.006, 8.025, 12.63], [2.24, 5.866, 14.245], [-7.267, 5.91, 14.468], [-1.411, 4.291, 14.429], [-10.233, 3.718, 14.562], [-3.58, 7.8, 14.751], [-4.171, 1.779, 14.82], [-1.048, 1.095, 15.189], [-0.626, 6.966, 15.228], [-6.827, 8.843, 15.256], [-7.14, 2.918, 15.4], [-4.411, 4.781, 15.394], [-10.308, 6.791, 15.349], [-8.612, 4.935, 17.028], [-2.49, 2.907, 16.999], [-8.052, 10.915, 16.895], [-5.604, 6.857, 16.943], [-2.018, 8.939, 17.228], [0.458, 4.803, 16.937], [0.353, 1.826, 17.837], [-5.665, 3.861, 17.958], [1.03, 7.762, 17.664], [-8.559, 8.007, 17.746], [-5.044, 9.92, 17.688], [-2.443, 5.908, 17.734], [-8.677, 5.032, 20.226], [-2.652, 2.617, 20.07], [-7.988, 10.956, 20.309], [-5.445, 7.179, 20.024], [-2.075, 8.616, 20.436], [0.393, 4.859, 20.307], [0.425, 1.969, 21.023], [-5.599, 3.85, 21.017], [1.049, 7.755, 21.089], [-8.422, 8.014, 20.993], [-4.746, 10.101, 20.87], [-3.049, 5.52, 20.915]]}, "structure_relaxed_in_r2scan": {"lattice_angstrom": [[4.01, 8.019, 0.0], [-12.029, 4.01, 0.0], [0.641, -4.194, 38.698]], "species": ["As", "Ag", "Ag", "Ag", "As", "Ag", "Ag", "As", "Ca", "Ca", "Ag", "Ca", "Ca", "Ca", "Ca", "Ca", "Ca", "Ca", "As", "As", "As", "As", "As", "Ca", "Ca", "Ca", "Ca", "Ga", "Ga", "Ga", "Ga", "Ga", "Ga", "Ga", "As", "As", "As", "As", "As", "As", "As", "Ga", "Ga", "Ga", "Ga", "Ga", "Ga", "Ga", "As", "As", "As", "As", "As", "As", "As", "Ga", "Ga", "Ga", "Ga", "Ga", "Ga", "Ga", "As", "As", "As", "As", "As", "As", "As", "Ga", "Ga", "Ga", "Ga", "Ga", "Ga", "Ga", "As", "As", "As", "As", "As", "As", "As", "Ga", "Ga", "Ga", "Ga", "Ga", "Ga", "Ga", "As", "As", "As", "As", "As", "As", "As", "Ga", "Ga", "Ga", "Ga", "Ga", "Ga", "Ga", "As", "As", "As", "As", "As", "As", "As", "Ga", "Ga", "Ga", "Ga", "Ga", "Ga", "Ga", "As", "As", "As", "As", "As", "As", "As", "Ga", "Ga", "Ga", "Ga", "Ga", "Ga", "Ga", "Ca", "Ca", "Ca", "Ca", "Ca", "Ca", "As", "As", "Ca", "As", "As", "Ag", "As", "As", "Ca", "Ca", "Ca", "Ca", "Ca", "Ca", "Ag", "As", "Ag", "Ag", "Ag", "Ag", "Ag", "Ag", "Ag", "Ag", "Ag", "Ag", "Ca", "Ca", "Ca", "Ca", "Ca", "Ca", "Ca", "Ca", "Ca", "Ca", "Ca", "Ca", "Ag", "Ag", "Ag", "Ag", "Ag", "Ag"], "cartesian_positions_angstrom": [[1.017, 4.186, -16.137], [-7.302, 10.581, -16.235], [-2.398, 1.947, -15.955], [-4.782, 5.905, -16.043], [-8.677, 3.481, -15.887], [-8.338, 8.075, -15.791], [-2.805, 7.752, -15.882], [-0.325, 8.1, -15.425], [-5.747, 2.656, -15.299], [-1.63, 5.064, -15.066], [-7.366, 5.671, -15.099], [-10.9, 5.527, -15.157], [2.029, 6.624, -14.956], [-5.424, 8.78, -14.822], [-5.161, 5.452, -13.096], [-8.465, 3.716, -12.838], [-0.302, 8.084, -12.412], [-8.395, 7.808, -12.627], [-5.879, 2.538, -12.233], [1.85, 6.077, -12.162], [-10.405, 5.739, -12.244], [-2.331, 5.754, -12.107], [-6.101, 9.492, -12.07], [-0.074, 3.837, -11.454], [-7.968, 11.633, -11.048], [-3.942, 7.83, -10.921], [-4.013, 3.885, -10.478], [-6.495, 6.044, -10.215], [-2.028, 1.793, -10.211], [-9.185, 5.976, -10.024], [-6.769, 2.294, -9.87], [1.242, 6.073, -9.793], [-5.339, 10.061, -9.752], [-1.339, 6.009, -9.724], [-10.032, 7.974, -8.641], [-2.004, 8.128, -8.582], [-10.004, 4.085, -8.562], [1.989, 8.04, -8.517], [-5.998, 7.98, -8.536], [-1.929, 3.87, -8.498], [-6.103, 4.181, -8.443], [-8.044, 8.083, -7.164], [-4.01, 7.95, -7.109], [0.076, 3.929, -7.082], [-0.006, 8.051, -7.087], [-8.03, 11.995, -7.106], [-3.988, 4.012, -7.09], [-8.077, 4.023, -6.999], [0.006, 1.959, -5.656], [-0.001, 5.997, -5.694], [-8.033, 6.074, -5.677], [-8.013, 10.018, -5.664], [-4.017, 2.018, -5.664], [-3.999, 5.997, -5.653], [-4.013, 9.985, -5.675], [-6.015, 10.024, -4.253], [-10.024, 6.015, -4.253], [-6.015, 2.005, -4.253], [-6.015, 6.015, -4.253], [2.005, 6.015, -4.253], [-2.005, 2.005, -4.253], [-2.005, 6.015, -4.253], [-10.024, 4.01, -2.835], [2.005, 4.01, -2.835], [-6.015, 4.01, -2.835], [-6.015, 8.019, -2.835], [2.005, 8.019, -2.835], [-2.005, 4.01, -2.835], [-2.005, 8.019, -2.835], [-4.01, 8.019, -1.418], [-8.019, 4.01, -1.418], [0.0, 8.019, -1.418], [-4.01, 4.01, -1.418], [-8.019, 8.019, -1.418], [0.0, 0.0, -1.418], [0.0, 4.01, -1.418], [-4.01, 10.024, 0.0], [-8.019, 6.015, 0.0], [-4.01, 2.005, 0.0], [-4.01, 6.015, 0.0], [-8.019, 10.024, 0.0], [0.0, 2.005, 0.0], [0.0, 6.015, 0.0], [-2.005, 6.015, 1.418], [-6.015, 2.005, 1.418], [2.005, 6.015, 1.418], [-2.005, 2.005, 1.418], [-6.015, 6.015, 1.418], [-6.015, 10.024, 1.418], [-10.024, 6.015, 1.418], [-2.005, 8.019, 2.835], [-6.015, 4.01, 2.835], [2.005, 8.019, 2.835], [-2.005, 4.01, 2.835], [-6.015, 8.019, 2.835], [-10.024, 4.01, 2.835], [2.005, 4.01, 2.835], [0.0, 4.01, 4.253], [0.0, 8.019, 4.253], [-8.019, 8.019, 4.253], [0.0, 0.0, 4.253], [-4.01, 4.01, 4.253], [-4.01, 8.019, 4.253], [-8.019, 4.01, 4.253], [-0.018, 6.014, 5.677], [-4.023, 2.005, 5.644], [-8.064, 10.028, 5.653], [0.026, 1.994, 5.667], [-4.008, 6.009, 5.684], [-4.046, 10.027, 5.692], [-7.94, 6.009, 5.678], [-2.016, 1.966, 7.023], [-9.949, 5.977, 7.038], [1.976, 6.031, 7.091], [-2.015, 5.996, 7.103], [-6.014, 2.023, 7.073], [-6.104, 10.024, 7.096], [-5.956, 6.05, 7.184], [-10.024, 7.982, 8.455], [-1.933, 8.036, 8.517], [-10.019, 4.012, 8.523], [-2.066, 3.908, 8.524], [-6.084, 8.072, 8.59], [1.969, 8.059, 8.566], [-5.971, 3.967, 8.632], [-3.97, 8.745, 9.722], [0.008, 3.305, 9.758], [-8.122, 7.094, 9.858], [-8.053, 3.396, 9.893], [0.034, 0.654, 9.854], [-4.014, 3.115, 9.991], [-0.02, 8.505, 10.093], [2.259, 5.89, 10.708], [-2.21, 5.808, 10.805], [-5.991, 5.747, 11.257], [-6.038, 9.789, 11.683], [-1.92, 1.931, 11.968], [-2.145, 9.97, 12.037], [-3.952, 7.72, 11.962], [0.067, 4.458, 11.975], [-10.146, 6.107, 12.061], [3.9, 7.804, 12.223], [-8.139, 3.955, 12.386], [-0.178, 7.386, 12.525], [-3.968, 3.9, 12.512], [-8.037, 7.977, 12.36], [2.3, 5.83, 14.278], [-7.308, 6.014, 14.457], [-1.393, 4.308, 14.446], [-10.218, 3.764, 14.622], [-3.577, 7.802, 14.774], [-4.164, 1.801, 14.877], [-1.041, 1.118, 15.204], [-0.6, 6.988, 15.14], [-6.777, 8.9, 15.351], [-7.097, 2.958, 15.416], [-4.426, 4.803, 15.426], [-10.313, 6.79, 15.384], [-8.584, 4.969, 17.01], [-2.46, 2.942, 16.996], [-8.052, 10.935, 16.907], [-5.643, 6.854, 16.96], [-2.01, 8.956, 17.243], [0.439, 4.756, 16.967], [0.362, 1.803, 17.871], [-5.667, 3.876, 17.978], [1.046, 7.729, 17.627], [-8.58, 8.039, 17.784], [-5.017, 9.952, 17.696], [-2.452, 5.913, 17.749], [-8.668, 5.051, 20.233], [-2.662, 2.603, 20.049], [-7.978, 10.965, 20.339], [-5.43, 7.225, 20.038], [-2.061, 8.613, 20.47], [0.391, 4.873, 20.322], [0.433, 1.991, 21.042], [-5.583, 3.888, 21.016], [1.071, 7.756, 21.129], [-8.433, 8.023, 21.031], [-4.701, 10.132, 20.834], [-3.065, 5.483, 20.894]]}}, {"contact_face": "(021)", "contact_strains_percent": [6.6, 0.7], "area_angstrom2": 96.5, "formula": "Ag24As55Ca33Ga48", "electron_barrier_eV": 0.52, "hole_barrier_eV": 0.7, "interface_energy_J_per_m2": -1.2, "rough_electron_barriers_at_the_semiconductors_upper_and_lower_faces_from_the_field_in_its_middle_eV": [0.86, 0.19], "k_mesh": [4, 2, 1], "largest_force_eV_per_angstrom": 0.072, "relaxation_settled": true, "thickest_mixed_layer_angstrom": 6.2, "contact_atoms": 57, "contact_atoms_over_3.6_angstrom_from_the_semiconductors": 23, "structure_from_the_learned_potential": {"lattice_angstrom": [[-8.019, 0.0, 0.0], [-4.01, -12.029, 0.0], [1.934, -2.734, 40.31]], "species": ["As", "Ag", "Ag", "Ag", "Ag", "Ag", "Ga", "Ag", "Ca", "Ca", "Ca", "As", "Ca", "Ca", "Ca", "Ga", "As", "As", "As", "As", "Ga", "Ga", "Ga", "Ga", "Ca", "Ca", "As", "As", "As", "As", "As", "As", "Ga", "Ga", "Ga", "Ga", "Ga", "Ga", "As", "As", "As", "As", "As", "As", "Ga", "Ga", "Ga", "Ga", "Ga", "Ga", "As", "As", "As", "As", "As", "As", "Ga", "Ga", "Ga", "Ga", "Ga", "Ga", "As", "As", "As", "As", "As", "As", "Ga", "Ga", "Ga", "Ga", "Ga", "Ga", "As", "As", "As", "As", "As", "As", "Ga", "Ga", "Ga", "Ga", "Ga", "Ga", "As", "As", "As", "As", "As", "As", "Ga", "Ga", "Ga", "Ga", "Ga", "Ga", "As", "As", "As", "As", "As", "As", "Ga", "Ga", "Ca", "Ga", "Ga", "Ga", "Ga", "As", "As", "As", "As", "Ca", "Ca", "Ca", "Ca", "Ca", "Ca", "As", "As", "Ag", "Ag", "Ag", "As", "Ag", "Ag", "Ag", "Ca", "Ca", "Ca", "Ca", "Ca", "Ca", "Ag", "Ag", "Ag", "Ag", "Ag", "Ag", "Ca", "Ca", "Ca", "Ca", "Ca", "Ca", "Ag", "Ag", "Ag", "Ag", "Ag", "Ag", "Ca", "Ca", "Ca", "Ca", "Ca", "Ca"], "cartesian_positions_angstrom": [[-8.54, -8.058, -15.654], [-3.271, -0.179, -15.568], [-1.968, -4.257, -15.475], [-7.224, -3.251, -14.951], [-4.773, -10.96, -14.992], [-4.882, -5.286, -14.744], [-7.812, -10.104, -14.259], [-7.837, -5.794, -14.157], [-6.191, -0.642, -13.458], [-10.21, -7.544, -13.276], [-5.897, -8.011, -13.0], [-3.588, -10.07, -12.807], [-2.062, -3.963, -12.399], [-6.085, -11.94, -12.443], [-6.081, -4.074, -12.119], [-9.072, -10.163, -12.083], [-4.078, -1.882, -11.537], [-4.047, -6.133, -11.496], [-8.077, -1.942, -11.505], [-8.046, -6.326, -11.477], [-6.054, -1.858, -9.948], [-2.052, -6.155, -9.939], [-2.059, -1.994, -9.915], [-6.015, -6.154, -9.885], [-3.787, -9.994, -9.858], [-8.026, -9.983, -9.37], [-5.975, -11.966, -8.641], [-6.039, -4.001, -8.631], [-2.028, -4.063, -8.606], [-5.943, -8.126, -8.528], [-10.028, -8.066, -8.47], [-10.038, -11.967, -8.506], [-4.035, -4.029, -7.173], [-8.029, -4.002, -7.172], [-8.026, -0.05, -7.07], [-3.981, -0.082, -7.079], [-7.983, -7.937, -7.031], [-3.99, -7.974, -7.008], [-8.011, -5.954, -5.671], [-8.028, -2.043, -5.686], [-4.016, -5.97, -5.666], [-4.003, -2.059, -5.691], [-8.012, -10.034, -5.703], [-4.014, -10.04, -5.678], [-6.015, -10.024, -4.253], [-6.015, -6.015, -4.253], [-10.024, -10.024, -4.253], [-10.024, -6.015, -4.253], [-2.005, -2.005, -4.253], [-6.015, -2.005, -4.253], [-6.015, -8.019, -2.835], [-6.015, -4.01, -2.835], [-10.024, -8.019, -2.835], [-2.005, -4.01, -2.835], [-2.005, 0.0, -2.835], [-6.015, 0.0, -2.835], [-4.01, -12.029, -1.418], [-4.01, -8.019, -1.418], [-8.019, -12.029, -1.418], [-8.019, -8.019, -1.418], [-8.019, -4.01, -1.418], [-4.01, -4.01, -1.418], [-4.01, -10.024, 0.0], [-4.01, -6.015, 0.0], [-8.019, -10.024, 0.0], [-8.019, -6.015, 0.0], [-8.019, -2.005, 0.0], [-4.01, -2.005, 0.0], [-6.015, -2.005, 1.418], [-10.024, -10.024, 1.418], [-2.005, -2.005, 1.418], [-6.015, -10.024, 1.418], [-6.015, -6.015, 1.418], [-2.005, -6.015, 1.418], [-10.024, -12.029, 2.835], [-10.024, -8.019, 2.835], [-6.015, -12.029, 2.835], [-6.015, -8.019, 2.835], [-6.015, -4.01, 2.835], [-2.005, -4.01, 2.835], [-4.01, -4.01, 4.253], [-8.019, -12.029, 4.253], [-8.019, -4.01, 4.253], [-4.01, -12.029, 4.253], [-4.01, -8.019, 4.253], [-8.019, -8.019, 4.253], [-4.03, -2.009, 5.675], [-7.986, -10.023, 5.66], [-8.001, -2.016, 5.69], [-4.009, -10.025, 5.67], [-4.072, -6.009, 5.683], [-8.005, -6.01, 5.675], [-5.999, -10.0, 7.113], [-10.0, -10.051, 7.035], [-2.032, -5.987, 7.008], [-6.05, -5.93, 7.192], [-2.024, -2.07, 7.062], [-6.001, -2.104, 7.151], [-9.992, -8.026, 8.399], [-6.029, -7.997, 8.576], [-1.934, -0.008, 8.489], [-10.007, -12.032, 8.464], [-6.126, -4.009, 8.745], [-1.931, -4.075, 8.471], [-3.92, -11.95, 9.995], [-8.121, -7.94, 9.95], [-8.34, -2.775, 10.351], [-3.898, -7.984, 9.862], [-3.932, -4.039, 9.834], [-7.988, -12.055, 9.836], [-8.294, -5.7, 11.206], [-8.035, -10.085, 11.412], [-3.867, -2.021, 11.445], [-3.802, -6.039, 11.497], [-3.919, -9.904, 11.453], [-6.015, -8.095, 12.116], [-10.114, -12.105, 12.357], [-9.925, -8.183, 12.636], [-5.885, -11.919, 12.248], [-2.146, -4.156, 13.115], [-5.847, -4.082, 12.714], [-8.006, -2.14, 13.598], [-7.692, -6.413, 13.697], [-3.723, -1.226, 14.346], [-8.345, -10.443, 14.242], [-2.418, -5.469, 16.726], [-4.162, -3.737, 15.222], [-0.959, -0.161, 15.117], [-5.781, -9.421, 15.01], [-7.962, -4.396, 15.258], [-5.134, -6.361, 15.724], [-6.252, -1.877, 16.121], [-11.088, -10.053, 16.276], [-1.916, -2.6, 16.646], [-7.287, -11.205, 16.881], [-8.359, -7.554, 16.269], [-7.31, -4.594, 17.878], [-0.49, -0.339, 17.959], [-5.787, -8.61, 17.784], [-4.526, -3.797, 18.308], [-5.816, 0.226, 18.578], [-3.117, -7.656, 18.308], [-9.76, -5.168, 19.743], [-3.114, -1.183, 19.945], [-8.428, -9.124, 19.785], [-6.971, -2.314, 20.032], [-4.26, -10.169, 20.023], [-5.613, -6.287, 19.936], [-4.286, -3.736, 21.271], [-5.638, 0.322, 21.361], [-2.888, -7.653, 21.245], [-1.575, -2.988, 21.97], [-6.884, -10.837, 21.895], [-8.184, -6.859, 21.976], [-6.862, -4.254, 23.364], [-8.378, -0.259, 23.19], [-5.432, -8.32, 23.22], [-4.116, -1.323, 23.647], [-9.269, -9.465, 23.432], [-2.721, -5.495, 23.595]]}, "structure_relaxed_in_r2scan": {"lattice_angstrom": [[-8.019, 0.0, 0.0], [-4.01, -12.029, 0.0], [1.91, -2.718, 40.289]], "species": ["As", "Ag", "Ag", "Ag", "Ag", "Ag", "Ga", "Ag", "Ca", "Ca", "Ca", "As", "Ca", "Ca", "Ca", "Ga", "As", "As", "As", "As", "Ga", "Ga", "Ga", "Ga", "Ca", "Ca", "As", "As", "As", "As", "As", "As", "Ga", "Ga", "Ga", "Ga", "Ga", "Ga", "As", "As", "As", "As", "As", "As", "Ga", "Ga", "Ga", "Ga", "Ga", "Ga", "As", "As", "As", "As", "As", "As", "Ga", "Ga", "Ga", "Ga", "Ga", "Ga", "As", "As", "As", "As", "As", "As", "Ga", "Ga", "Ga", "Ga", "Ga", "Ga", "As", "As", "As", "As", "As", "As", "Ga", "Ga", "Ga", "Ga", "Ga", "Ga", "As", "As", "As", "As", "As", "As", "Ga", "Ga", "Ga", "Ga", "Ga", "Ga", "As", "As", "As", "As", "As", "As", "Ga", "Ga", "Ca", "Ga", "Ga", "Ga", "Ga", "As", "As", "As", "As", "Ca", "Ca", "Ca", "Ca", "Ca", "Ca", "As", "As", "Ag", "Ag", "Ag", "As", "Ag", "Ag", "Ag", "Ca", "Ca", "Ca", "Ca", "Ca", "Ca", "Ag", "Ag", "Ag", "Ag", "Ag", "Ag", "Ca", "Ca", "Ca", "Ca", "Ca", "Ca", "Ag", "Ag", "Ag", "Ag", "Ag", "Ag", "Ca", "Ca", "Ca", "Ca", "Ca", "Ca"], "cartesian_positions_angstrom": [[-8.56, -8.101, -15.643], [-3.249, -0.19, -15.569], [-1.935, -4.317, -15.488], [-7.179, -3.284, -14.962], [-4.738, -10.939, -15.022], [-4.87, -5.294, -14.744], [-7.793, -10.085, -14.258], [-7.819, -5.788, -14.131], [-6.233, -0.661, -13.505], [-10.203, -7.565, -13.264], [-5.893, -8.001, -13.066], [-3.614, -10.06, -12.78], [-2.08, -3.961, -12.436], [-6.108, -11.873, -12.463], [-6.085, -4.08, -12.121], [-9.1, -10.278, -12.119], [-4.072, -1.872, -11.505], [-4.042, -6.15, -11.45], [-8.094, -1.929, -11.478], [-8.047, -6.351, -11.445], [-6.06, -1.846, -9.95], [-2.047, -6.147, -9.932], [-2.065, -1.988, -9.913], [-6.017, -6.154, -9.882], [-3.778, -9.974, -9.859], [-8.037, -9.962, -9.417], [-5.984, -11.962, -8.625], [-6.041, -3.994, -8.632], [-2.028, -4.055, -8.595], [-5.955, -8.117, -8.508], [-10.026, -8.054, -8.448], [-10.034, -11.96, -8.491], [-4.038, -4.026, -7.181], [-8.03, -3.997, -7.18], [-8.03, -0.041, -7.074], [-3.977, -0.074, -7.076], [-7.981, -7.942, -7.021], [-3.995, -7.981, -7.008], [-8.013, -5.951, -5.666], [-8.029, -2.036, -5.682], [-4.018, -5.97, -5.662], [-4.004, -2.056, -5.685], [-8.012, -10.034, -5.688], [-4.015, -10.039, -5.664], [-6.015, -10.024, -4.253], [-6.015, -6.015, -4.253], [-10.024, -10.024, -4.253], [-10.024, -6.015, -4.253], [-2.005, -2.005, -4.253], [-6.015, -2.005, -4.253], [-6.015, -8.019, -2.835], [-6.015, -4.01, -2.835], [-10.024, -8.019, -2.835], [-2.005, -4.01, -2.835], [-2.005, 0.0, -2.835], [-6.015, 0.0, -2.835], [-4.01, -12.029, -1.418], [-4.01, -8.019, -1.418], [-8.019, -12.029, -1.418], [-8.019, -8.019, -1.418], [-8.019, -4.01, -1.418], [-4.01, -4.01, -1.418], [-4.01, -10.024, 0.0], [-4.01, -6.015, 0.0], [-8.019, -10.024, 0.0], [-8.019, -6.015, 0.0], [-8.019, -2.005, 0.0], [-4.01, -2.005, 0.0], [-6.015, -2.005, 1.418], [-10.024, -10.024, 1.418], [-2.005, -2.005, 1.418], [-6.015, -10.024, 1.418], [-6.015, -6.015, 1.418], [-2.005, -6.015, 1.418], [-10.024, -12.029, 2.835], [-10.024, -8.019, 2.835], [-6.015, -12.029, 2.835], [-6.015, -8.019, 2.835], [-6.015, -4.01, 2.835], [-2.005, -4.01, 2.835], [-4.01, -4.01, 4.253], [-8.019, -12.029, 4.253], [-8.019, -4.01, 4.253], [-4.01, -12.029, 4.253], [-4.01, -8.019, 4.253], [-8.019, -8.019, 4.253], [-4.036, -2.004, 5.666], [-7.98, -10.016, 5.645], [-8.004, -2.011, 5.678], [-4.009, -10.024, 5.66], [-4.07, -6.012, 5.677], [-7.998, -6.011, 5.664], [-5.999, -9.999, 7.11], [-9.992, -10.051, 7.023], [-2.023, -5.991, 7.007], [-6.047, -5.932, 7.195], [-2.025, -2.06, 7.062], [-6.006, -2.097, 7.155], [-9.988, -8.029, 8.381], [-6.015, -7.996, 8.566], [-1.927, 0.003, 8.475], [-9.998, -12.023, 8.456], [-6.148, -4.007, 8.73], [-1.933, -4.064, 8.452], [-3.916, -11.963, 9.976], [-8.109, -7.974, 9.932], [-8.379, -2.778, 10.375], [-3.885, -7.992, 9.856], [-3.94, -4.031, 9.808], [-7.973, -12.057, 9.835], [-8.319, -5.717, 11.172], [-8.018, -10.092, 11.413], [-3.832, -2.036, 11.415], [-3.749, -6.026, 11.436], [-3.892, -9.92, 11.41], [-5.988, -8.111, 12.157], [-10.082, -12.132, 12.345], [-9.921, -8.217, 12.644], [-5.87, -11.918, 12.256], [-2.126, -4.143, 13.113], [-5.83, -4.077, 12.715], [-7.972, -2.132, 13.633], [-7.706, -6.372, 13.667], [-3.708, -1.19, 14.373], [-8.377, -10.435, 14.291], [-2.456, -5.447, 16.76], [-4.124, -3.75, 15.174], [-0.993, -0.163, 15.154], [-5.79, -9.403, 15.035], [-7.951, -4.381, 15.288], [-5.183, -6.321, 15.782], [-6.208, -1.914, 16.16], [-11.091, -10.075, 16.279], [-1.933, -2.592, 16.664], [-7.303, -11.202, 16.908], [-8.414, -7.55, 16.236], [-7.305, -4.636, 17.892], [-0.488, -0.354, 17.964], [-5.82, -8.59, 17.785], [-4.537, -3.814, 18.336], [-5.829, 0.215, 18.592], [-3.133, -7.669, 18.309], [-9.756, -5.188, 19.748], [-3.123, -1.192, 19.953], [-8.461, -9.125, 19.78], [-6.969, -2.321, 20.039], [-4.276, -10.183, 20.028], [-5.602, -6.308, 19.976], [-4.27, -3.749, 21.246], [-5.652, 0.307, 21.374], [-2.885, -7.675, 21.235], [-1.574, -3.01, 21.969], [-6.907, -10.829, 21.847], [-8.189, -6.859, 21.992], [-6.835, -4.256, 23.38], [-8.395, -0.278, 23.149], [-5.398, -8.365, 23.25], [-4.139, -1.334, 23.627], [-9.287, -9.482, 23.43], [-2.727, -5.505, 23.599]]}}], "notes_on_the_results": {"notes": ["in cells 1 and 2 the two interfaces together are rich in the semiconductor's anions, as the search could choose among a face's endings and add atoms; a real contact with fewer to draw on could have another barrier", "at electron barriers under 0.23 eV the Fermi level is inside r²SCAN's own conduction band, whose electrons may hold the barrier up", "in all of its cells the two crystals have mixed, so the interface isn't abrupt: the barrier there is that of the mixed layer found, and not of the contact's own crystal and face, and the interface energy includes the heat of that reaction, as far as this thin cell and short search let it go", "the search could add or remove atoms at the chemical potentials given, as if from a reservoir, and the interface energy includes what that gained; had the two crystals been their only source, with pure elements left over, the same cells would give −0.83 J/m², or less if those elements reacted in turn", "the calculated gap is 0.2 to 0.4 eV narrower than the measured one"]}, "run_times": ["structure search with the learned potential PET-MAD, 3 runs (156 to 182 atoms): 751 to 1,094 s each on 16 vCPUs (AMD EPYC).", "r²SCAN relaxation in our DFT code (182 atoms): 177 s on 60 vCPUs (AMD EPYC).", "r²SCAN single point in our DFT code (182 atoms): 516 s on 60 vCPUs (AMD EPYC).", "r²SCAN relaxation in our DFT code (160 atoms): 202 s on 16 vCPUs (AMD EPYC).", "r²SCAN single point in our DFT code (160 atoms): 127 s on 60 vCPUs (AMD EPYC)."]}